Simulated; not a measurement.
{"formula": "Rb5InPb8", "space_group": "R-3m", "property": "Seebeck coefficient against doping and temperature", "of": {"carriers": "electrons"}, "method": {"name": "Boltzmann equation at a constant relaxation time, on r²SCAN's bands with spin–orbit coupling", "program": "The DFT code and BoltzTraP2 26.3.1", "known_error": "In our tests on 18 doped crystals with gaps under 1 eV in r²SCAN, it missed 76 measured coefficients by 24 μV/K in the median, and nine in ten by under 100. Our checks add no k-points between the lines that a note describes, so a value can occasionally be off by several times what they show, above all where many bands cross near an edge, as in a supercell."}, "notes": ["Each mass is that of one parabolic band with as many electrons and the same conductivity or Seebeck coefficient. Those are of the electrons alone, and count the undoped crystal's own among them.", "While one sign of carrier conducts, the coefficient depends on how the relaxation time changes with energy, and not on its length. The second set of values has scattering in proportion to the density of states, which in doped crystals missed measurements by more, nearly always falling short, and sometimes had the wrong sign.", "The highest power factor is sought among the dopings of 10¹⁷ to 10²¹ per cm³ that give the coefficient the carriers' own sign, and leave the Fermi level within 0.5 eV of the gap.", "Doping only moves the Fermi level in the static crystal's bands, which is crude at 10²¹ per cm³. Phonon drag and polarons are left out, and whether the crystal can be so doped or so heated isn't calculated.", "The remaining notes are on the crystal's structure and ground state.", "Without spin–orbit coupling, the gap in r²SCAN of a compound of Pb, Bi or Po can be far wider than the real one, as it is in PbTe and Bi₂Te₃."], "caution": "Some of these results are doubtful; see the notes after them.", "structure": {"cell": {"a": 7.095, "c": 38.79}, "sites": [["Rb", "3a", 0, 0, 0], ["Rb", "6c", 0, 0, 0.181], ["Rb", "6c", 0, 0, 0.2798], ["In", "3b", 0, 0, 0.5], ["Pb", "6c", 0, 0, 0.3747], ["Pb", "18h", 0.157, 0.843, 0.5645]], "relaxed_in": "r²SCAN", "starting_structure": "a calculated one from the Materials Cloud three-dimensional crystals database, as copied in the data set Massive Atomic Diversity"}, "values": {"net_doping_per_cm3": [1e+18, 1e+19, 1e+20, 1e+21], "seebeck_coefficient_microvolt_per_K": {"300 K": [-510, -317, -156, -27], "600 K": [-96, -347, -237, -56], "900 K": [0, -60, -236, -91]}, "seebeck_coefficient_with_scattering_by_density_of_states_microvolt_per_K": {"300 K": [-416, -225, -72, -28], "600 K": [-142, -290, -160, -30], "900 K": [-12, -60, -181, -51]}, "seebeck_coefficient_by_axis_microvolt_per_K": {"a": {"300 K": [-511, -318, -157, -26], "600 K": [-95, -347, -237, -55], "900 K": [1, -58, -235, -89]}, "c": {"300 K": [-446, -256, -127, -77], "600 K": [-197, -373, -255, -125], "900 K": [-76, -142, -302, -177]}}, "conductivity_over_relaxation_time_1e18_per_ohm_m_s": {"300 K": [0.082, 0.8, 6.8, 43], "600 K": [0.35, 0.66, 5.3, 34], "900 K": [2.0, 2.0, 4.4, 28]}, "conductivity_over_relaxation_time_by_axis_1e18_per_ohm_m_s": {"a": {"300 K": [0.12, 1.2, 10, 64], "600 K": [0.51, 0.98, 7.8, 50], "900 K": [2.9, 2.9, 6.5, 41]}, "c": {"300 K": [0.005, 0.045, 0.26, 1.8], "600 K": [0.013, 0.028, 0.22, 1.9], "900 K": [0.084, 0.089, 0.22, 1.9]}}, "undoped_seebeck_coefficient_microvolt_per_K": {"300 K": -136, "600 K": -28, "900 K": 7}, "undoped_seebeck_coefficient_with_scattering_by_density_of_states_microvolt_per_K": {"300 K": -375, "600 K": -90, "900 K": -6}, "undoped_seebeck_coefficient_by_axis_microvolt_per_K": {"a": {"300 K": -131, "600 K": -27, "900 K": 8}, "c": {"300 K": -441, "600 K": -136, "900 K": -68}}, "undoped_conductivity_over_relaxation_time_1e18_per_ohm_m_s": {"300 K": 0.0027, "600 K": 0.34, "900 K": 2.0}, "undoped_conductivity_over_relaxation_time_by_axis_1e18_per_ohm_m_s": {"a": {"300 K": 0.004, "600 K": 0.5, "900 K": 2.9}, "c": {"300 K": 0.00012, "600 K": 0.012, "900 K": 0.084}}, "undoped_carriers_of_each_sign_per_cm3": {"300 K": 2e+16, "600 K": 3.2e+18, "900 K": 2.3e+19}, "fermi_level_above_the_conduction_band_bottom_eV": {"300 K": [-0.08, -0.02, 0.05, 0.2], "600 K": [-0.18, -0.12, 0.0, 0.18], "900 K": [-0.19, -0.17, -0.07, 0.16]}, "conductivity_mass_in_electron_masses": {"300 K": [0.34, 0.35, 0.41, 0.65], "600 K": [0.5, 0.5, 0.53, 0.82], "900 K": [0.68, 0.68, 0.7, 1.0]}, "seebeck_mass_in_electron_masses": {"300 K": [1.1, 1.2, 1.4, 0.89], "600 K": [1.4, 1.4, 1.4, 0.96], "900 K": [null, 1.3, 1.3, 1.1]}, "highest_power_factor_over_relaxation_time_1e10_W_per_m_K2_s": {"300 K": 21, "600 K": 34, "900 K": 37}, "doping_at_that_power_factor_per_cm3": {"300 K": 4e+20, "600 K": 2e+20, "900 K": 3e+20}, "seebeck_coefficient_at_that_power_factor_microvolt_per_K": {"300 K": -102, "600 K": -173, "900 K": -173}, "gap_of_these_bands_eV": 0.39}, "ground_state": {"method": "r²SCAN", "program": "dft", "energy_above_hull_meV_per_atom": 0, "magnetic_order": "none"}, "notes_on_the_results": {"notes": ["The undoped crystal's own electrons and holes change the coefficient by 10 μV/K or more up to 10¹⁹ per cm³ at 600 K and up to 10²⁰ at 900 K, and the second set's often at heavier doping and lower temperature too. Those values hang on the gap, and on giving electrons and holes the same relaxation time. r²SCAN usually makes a gap too narrow. HSE06 gives these bands a gap of 0.50 eV.", "The bands have a gap of 0.39 eV, against a gap of 0.30 eV without spin–orbit coupling.", "The sums count the calculated bands' states within 1.2 eV of the band edges, with BoltzTraP2's limit on the Fermi function's argument (fd._FD_XMAX) set to 60. For the second set, our script finds the mean squared velocity at each energy in bins of 0.005 meV, on up to eight randomly shifted k-meshes.", "BoltzTraP2 interpolated the bands from 310 k-points that symmetry leaves distinct, and misses further points near the edges by about 1 meV. The crystal's lattice planes lie up to 12.9 Å apart, so each k-point near a band edge was put on a line of 12 across the zone, at right angles to those planes. As a check, the sums were repeated with lines of half as many, and with a Fourier series that is smoother from one line to the next, each time with other random shifts. That changes the given tables of Seebeck coefficients and conductivities by 4% or less, with a coefficient's size taken as at least 86 μV/K and at most 500. A Seebeck mass is also null where the coefficient is under 10 μV/K in size.", "The undoped values hang on the gap, and the coefficient above all on the assumption that electrons and holes have the same relaxation time. At 900 K the two sets disagree even in its sign, so the bands alone don't settle it. At 300 K they hold only for a perfect crystal, since a real one's defects can outnumber so few carriers.", "The values without an axis are for grains of all orientations side by side. It can conduct under 5% as well along c as it does at best, so the coefficient there is of little use, and a few carriers of the other sign can set it."]}, "run_times": {"this_property": ["r²SCAN+SOC single point with band energies, 3 runs (14 atoms, 32 k-points): from 31 s (bands at 12 k-points) to 2.1 min (bands at 134 k-points) on 16 vCPUs (Intel Xeon), summing to 3.9 min.", "r²SCAN+SOC single point with band energies (14 atoms, 32 k-points, bands at 118 k-points): 4.5 min on 16 vCPUs (Intel Xeon).", "BoltzTraP2, band interpolation and Boltzmann transport, 3 runs (14 atoms, 12 bands): from 14 s (310 irreducible k-points) to 15 s (267 irreducible k-points) on 4 vCPUs (Intel Xeon), summing to 43 s.", "Together these used 2.3 vCPU-hours."]}}